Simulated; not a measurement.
{"formula": "Y2PdZn2", "space_group": "C2/m", "property": "relaxed structure and formation energy", "method": {"name": "r²SCAN", "program": "dft", "known_error": "On alloys and other crystals with few anions or none in our tests, it missed measured formation enthalpies by 0.05 eV per atom and volumes by 1.5% on average. Its competing phases and elements may have used any of our builds. Put on one zero, their energies agreed within 0.13 meV per atom in nine of ten, but about one magnetic run in fifty ended in another state."}, "notes": ["A learned potential took the relaxation's first steps, and DFT finished it. No distortion of lower symmetry was looked for, except any that an order of spins or orbitals brings, so the crystal may be unstable against one.", "The hull is built from a list of measured and predicted phases of these elements, in the same method. Most of those were relaxed by a learned potential and then loosely by DFT, which in a few left the potential's cell as it was.", "In our tests the cohesive energies of 22 transition metals missed by 0.4 eV per atom on average, and a compound carries its elements' errors in proportion.", "The states at the Fermi level are averaged over about 0.1 eV.", "A label such as Y1 counts that element's sites, in the structure's order.", "The formation energy is relative to hcp Y (ferromagnetic in r²SCAN, unlike the real metal; the moments lower that metal by about 40 meV per Y atom), fcc Pd (ferromagnetic in r²SCAN, unlike the real metal; the moments lower that metal by about 10 meV per Pd atom) and hcp Zn.", "Our list of phases has no other structure of this formula, so none was compared."], "values": {"formation_energy_eV_per_atom": -0.579, "energy_above_hull_meV_per_atom": 61, "cohesive_energy_eV_per_atom": 3.64, "band_gap_eV": 0.0, "states_at_fermi_level_per_eV_per_atom": 0.62, "unenhanced_sommerfeld_coefficient_mJ_per_K2_per_mol_of_atoms": 1.47, "density_g_per_cm3": 6.51, "volume_Å3_per_atom": 21.16, "magnetic_order": "none", "dimensions_of_bonding": 3, "is_polar": false, "nearest_neighbours_Å": {"Zn–Zn": 2.5, "Pd–Zn": 2.57, "Y–Pd": 2.92, "Y–Zn": 2.93}, "neighbours": {"Y1": "4 Pd (1 at 2.92, 2 at 3.04 and 1 at 3.38 Å), 7 Zn (2 at 3.09, 2 at 3.14 and 3 at 3.16 Å) and 4 Y (1 at 3.51, 1 at 3.58 and 2 at 3.77 Å)", "Y2": "6 Zn at 2.93 to 3.20 Å, 2 Pd at 3.15 Å and 6 Y at 3.51 to 3.77 Å", "Pd": "4 Zn (2 at 2.57, 1 at 2.58 and 1 at 2.74 Å) and 6 Y at 2.92 to 3.38 Å", "Zn1": "3 Pd (2 at 2.57 and 1 at 2.74 Å), 1 Zn at 2.64 Å and 6 Y (2 at 3.09, 1 at 3.15 and 3 at 3.16 Å)", "Zn2": "1 Zn at 2.50 Å, 1 Pd at 2.58 Å (Zn–Zn–Pd 117°) and 7 Y at 2.93 to 3.20 Å"}, "shortest_distances_of_other_pairs_Å": {"Pd–Pd": 3.9}, "lowest_mixture_of_other_formulas": [{"formula": "YZn2", "space_group": "Imma", "share_of_atoms": 0.6, "formation_energy_eV_per_atom": -0.453, "structure_is_by_analogy": true}, {"formula": "YPd", "space_group": "Cmcm", "share_of_atoms": 0.4, "formation_energy_eV_per_atom": -0.921, "structure_is_from": "the Materials Project"}], "energy_above_that_mixture_meV_per_atom": 61}, "structure": {"cell": {"a": 10.038, "b": 4.387, "c": 10.539, "beta": 114.27}, "sites": [["Y", "4i", 0.0118, 0, 0.3352], ["Y", "4i", 0.1951, 0, 0.1148], ["Pd", "4i", 0.2776, 0, 0.6619], ["Zn", "4i", 0.3556, 0, 0.4416], ["Zn", "4i", 0.4857, 0, 0.1124]], "relaxed_in": "r²SCAN", "before_relaxation": {"source": "a calculated one from the Alexandria database", "space_group": "C2/m", "cell": {"a": 10.201, "b": 4.348, "c": 10.627, "beta": 113.76}, "sites": [["Y", "4i", 0.0118, 0, 0.3351], ["Y", "4i", 0.1945, 0, 0.1155], ["Pd", "4i", 0.2803, 0, 0.6668], ["Zn", "4i", 0.3557, 0, 0.4429], ["Zn", "4i", 0.4811, 0, 0.1112]]}}, "notes_on_the_results": {"notes": ["No lower state came from starting with parallel or opposed spins."]}, "run_times": {"relaxation_and_ground_state": ["The learned potential PET-MAD, first guess at the structure, which DFT may not use (10 atoms): 15 s on 4 vCPUs (AMD EPYC).", "r²SCAN single point, 2 runs (10 atoms): 14 s (192 k-points, light settings) and 22 s (48 k-points, spin-polarised) on 4 vCPUs (AMD EPYC).", "r²SCAN single point, 9 runs: from 9 s (10 atoms, 192 k-points, spin-polarised, light settings) to 34 s (20 atoms, 96 k-points, spin-polarised, light settings) on 16 vCPUs (AMD EPYC), summing to 2.5 min.", "r²SCAN relaxation (10 atoms, 200 k-points, 8 steps): 19 s on 16 vCPUs (AMD EPYC).", "r²SCAN single point with band energies (10 atoms, 240 k-points, bands at 283 k-points): 16 s on 16 vCPUs (AMD EPYC).", "Together these used 53 vCPU-minutes."]}}